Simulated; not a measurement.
{"formula": "CaTiSn(PO4)3", "space_group": "R3c", "property": "band gap", "method": {"name": "HSE06, without phonons or spin–orbit coupling, but for the values that name the coupling", "program": "dft", "known_error": "In our tests on seven magnetic oxides of Ti or V, HSE06's gap was 0.9 to 2.2 eV wider than the measured one."}, "notes": ["Excitations within a partly filled d shell can absorb light far below this gap.", "That is with the moments along c, and is only an estimate, since a magnet's band edges may be other states in the two methods.", "The remaining notes are on the crystal's structure and ground state.", "r²SCAN+U can choose the wrong magnetic order, or give one to a crystal that really has none.", "A U can give moments to a compound with one d electron that really has none, as it does the metal SrVO₃, and VO₂, whose ions really pair."], "caution": "The crystal's structure or ground state is in some doubt; see the notes after the results.", "structure": {"cell": {"a": 8.71, "c": 21.933}, "sites": [["Ca", "6a", 0, 0, 0.0002], ["Ti", "6a", 0, 0, 0.1425], ["Sn", "6a", 0, 0, 0.3494], ["P", "18b", -0.003, 0.2917, 0.2455], ["O", "18b", 0.0022, 0.1981, 0.1883], ["O", "18b", 0.0201, 0.1835, 0.9136], ["O", "18b", 0.1442, 0.4569, 0.9713], ["O", "18b", 0.1624, 0.4764, 0.2467]], "relaxed_in": "r²SCAN+U (U = 1.4 eV on Ti)", "starting_structure": "a calculated one from the Materials Project"}, "values": {"band_gap_eV": 2.52, "gap_type": "direct", "valence_top_at": "Γ", "conduction_bottom_at": "Γ", "least_direct_gap_eV": 2.52, "band_gap_with_spin_orbit_eV": 2.52, "sizes_of_the_largest_moments_within_atomic_spheres_μB": {"Ti": 0.71}}, "ground_state": {"method": "r²SCAN+U", "program": "dft", "energy_above_hull_meV_per_atom": 17, "band_gap_eV": 1.62, "band_gap_with_spin_orbit_eV": 1.62, "magnetic_order": "ferromagnetic", "kind_of_order_is_decided_in_this_method": false}, "notes_on_the_results": {"notes": ["Both edges belong to the majority spin.", "Spin–orbit coupling doesn't change the gap in r²SCAN+U on this structure, and so is taken not to change HSE06's.", "The remaining notes are on the crystal's structure and ground state.", "The magnetic order is undecided, since the lowest states are too close to rank with confidence.", "The gap depends on the order: in r²SCAN+U and on the same k-points, another state, with opposed spins and no net moment, has a gap that is 0.06 eV wider."]}, "run_times": {"this_property": ["HSE06 single point with band energies (36 atoms, 16 k-points, bands at 2 k-points, spin-polarised): 1.7 min on 16 vCPUs (AMD EPYC)."]}}